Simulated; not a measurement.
{"formula": "GeSi3", "space_group": "P-4m2", "property": "a dopant's or impurity's charge states, levels and formation energy", "of": {"defect": "Co on Ge's site"}, "series": ["Guests on Ge's site in GeSi3 (P-4m2)", "Co on Ge's site in different crystals"], "results": {"r²SCAN": {"method": {"name": "r²SCAN supercell at one k-point, searched from several starting structures in PBEsol, corrected for its size, and set against HSE06's band edges, with the energies of the states that are stable or nearly so from a larger supercell of 96 atoms at four k-points", "program": "VASP 6.6.1 for the supercells and the alignment of the band edges, and our DFT code for the host's permittivities, gap in HSE06 and competing phases, with our own scripts for the search, the relaxations and the size correction", "known_error": "As it's run here, against 45 measured levels of 3d metals on a site (19 in Si or Ge), this method was 0.21 eV off on average, or 17% of the gap (101% at worst), and mostly too high, where guessing mid-gap is 24% off. Any that it didn't find in the gap (8) count as at its edge. That missed our pass mark, since it often mistook the change from one guest to another. As it's run here, 30 levels of 3d metals were 0.19 eV from measured ones on average, or 22% of their mean depth, and mostly too high. Any that it didn't find in the gap (1) count as at its edge. For impurities of all sorts it missed our pass mark in Ge, since it lacked over a fifth of the levels and it often mistook the change from one guest to another: 29 levels were 24% of the gap off on average, and mostly too high. The tests of the method as it's run here weren't blind: the calculation, and our rules for which values count, were refined after results on those cases had been seen, though nothing was fitted to them. With earlier builds and no larger supercell, a blind test passed our mark on 28 levels of Ti to Cu, nearly all in tetrahedral semiconductors, whose depths were 0.18 eV from measured ones on average (21% of the mean depth), though both in gaps of over 3.5 eV were 0.8 eV too high. Formation energies were checked only for 8 interstitial 3d metals in Si, and were 0.43 eV (16%) from measured ones on average, and mostly too low.", "formation_energies": "They are VASP's, all raised by 0.04 eV, which is our DFT code's difference from it on single points at a charge of 0, each with its own elements. That is because VASP's PAW files here are lighter."}, "values": {"host_band_gap_in_HSE06_eV": 0.92, "stable_charges": [1, 0, -1], "transition_levels": [{"charges": "+1/0", "above_valence_band_eV": 0.22, "below_conduction_band_eV": 0.71}, {"charges": "0/-1", "below_conduction_band_eV": 0.26}], "formation_energy_with_fermi_level_at_valence_band_top_eV": {"+1": 2.85, "0": 3.06, "-1": 3.73, "-2": 4.99}, "formation_energy_with_fermi_level_in_mid_gap_eV": 3.06, "growth_for_these_energies": {"favours_the_defect": "most", "chemical_potentials_from_elements_at_0_K_eV": {"Co": -1.23, "Ge": 0.0}, "in_equilibrium_with": ["the phases into which the crystal would decompose, in its place", "elemental Ge", "elemental Si", "solid CoSi₂ from the Materials Project"]}, "unpaired_electrons": {"+1": 0, "0": 1, "-1": null}, "capture_of_a_carrier": {"check_of_the_relaxation_energy": {"method": "r²SCAN in VASP, on its own structures, corrected for each cell's size", "in_the_first_supercell_at_one_k_point_eV": 0.13}, "charge_before": -1, "captures": "hole", "relaxation_energy_eV": 0.13, "mean_phonon_energy_meV": 30, "huang_rhys_factor": 4.4, "emission_width_at_300_K_eV": 0.2}}, "bader_charges": {"method": "Bader's partition of r²SCAN's density in our DFT code, on VASP's structures and spins, in units of e. They are usually much smaller than formal charges.", "doubt": "For this defect, or for many in silicon, our DFT code warned of the partition, or left some electrons in basins without a nucleus. So all these charges may be far off.", "by_the_cell's_charge": {"+1": {"guest": -0.67, "nearest_neighbours": [{"element": "Si", "count": 4, "mean_charge": 0.27, "in_the_perfect_crystal": 0.17}]}, "0": {"nearest_neighbours": [{"element": "Si", "count": 4, "mean_charge": 0.25, "in_the_perfect_crystal": 0.17}]}, "−1": {"guest": -0.45, "nearest_neighbours": [{"element": "Si", "count": 4, "mean_charge": 0.28, "in_the_perfect_crystal": 0.17}]}}}, "second_code": {"method": "Our DFT code repeated the stable states in r²SCAN as single points on VASP's structures and spins, with its own PAW files and its own energies of the elements. It then searched each for a lower electronic state, with the spin free and the atoms held. The structures, the band edges, any change in a larger supercell and any hydrogen-like estimate are taken from the first calculation, so those aren't checked.", "levels_above_valence_band": {"(+1/0)": {"VASP_eV": 0.22, "dft_eV": 0.22, "difference_as_percent_of_the_gap": -0.2}, "(0/−1)": {"difference_as_percent_of_the_gap": -1.8}}, "formation_energy_from_the_elements_in_mid_gap": {"VASP_eV": 1.79, "dft_eV": 1.83, "difference_as_percent": 2.5}, "search_by_charge": {"+1": "It found no state more than 0.05 eV lower.", "0": "It found no state more than 0.05 eV lower.", "−1": "It found no state more than 0.05 eV lower."}}, "g0w0": {"method": "Our DFT code ran G₀W₀ from r²SCAN, without spin–orbit coupling, on the host's own cell, with a k-mesh of 4×4×3, and on the defect's closed shells, with the supercell's 48 sites and one k-point. A closed shell's quasiparticle gives the level with the atoms held, and our own code corrects that for the cell's size, taking its charge as a point. VASP's energy of the relaxation that follows is added where an electron leaves, and subtracted where one arrives. A level that takes several electrons at once is the mean of its steps. These levels weren't converged in the cell's size or checked against measurements, and a d or f level can depend strongly on the functional from which G₀W₀ starts.", "host's_gap_eV": 1.05, "levels": {"(+1/0)": {"r²SCAN's_level_as_percent_of_HSE06's_gap": 24, "G₀W₀'s_level_above_its_valence_band_eV": 0.3, "as_percent_of_its_gap": 29, "steps": [{"from_charge": 1, "to_charge": 0, "G₀W₀'s_level_with_the_atoms_held_eV": 0.41, "r²SCAN's_relaxation_energy_eV": 0.14, "change_in_a_larger_supercell_eV": 0.04}]}}}}, "HSE06": {"method": {"name": "HSE06 supercell at one k-point, with the atoms relaxed from where r²SCAN left them after a search in PBEsol, and also from where the other hybrid did, and corrected for its size, with r²SCAN's changes of energy in a larger supercell of 96 atoms at four k-points", "program": "Our DFT code, after the semilocal runs in VASP 6.6.1, with our own scripts for the search, the relaxations and the size correction", "known_error": "As it's run here, against 45 measured levels of 3d metals on a site (19 in Si or Ge), this method was 0.18 eV off on average, or 16% of the gap (101% at worst), where guessing mid-gap is 24% off. Any that it didn't find in the gap (7) count as at its edge. That missed our pass mark, since it often mistook the change from one guest to another. As it's run here, 30 levels of 3d metals were 0.18 eV from measured ones on average, or 21% of their mean depth. Any that it didn't find in the gap (5) count as at its edge. For impurities of all sorts it missed our pass mark in Ge, since it lacked over a fifth of the levels and it often mistook the change from one guest to another: 30 levels were 24% of the gap off on average, and mostly too high. The tests of the method as it's run here weren't blind: the calculation, and our rules for which values count, were refined after results on those cases had been seen, though nothing was fitted to them."}, "values": {"host_band_gap_eV": 0.91, "stable_charges": [0, -1], "transition_levels": [{"charges": "0/-1", "below_conduction_band_eV": 0.43}], "capture_of_a_carrier": {"check_of_the_relaxation_energy": {"method": "r²SCAN in VASP, on its own structures, corrected for each cell's size", "in_the_first_supercell_at_one_k_point_eV": 0.13}, "charge_before": -1, "captures": "hole", "relaxation_energy_eV": 0.11, "mean_phonon_energy_meV": 29, "huang_rhys_factor": 3.7, "emission_width_at_300_K_eV": 0.19}}}, "DD-RSH-CAM": {"method": {"name": "DD-RSH-CAM supercell at one k-point, with the atoms relaxed from where r²SCAN left them after a search in PBEsol, and also from where the other hybrid did, and corrected for its size, with r²SCAN's changes of energy in a larger supercell of 96 atoms at four k-points", "program": "Our DFT code, after the semilocal runs in VASP 6.6.1, with our own scripts for the search, the relaxations and the size correction", "known_error": "As it's run here, against 42 measured levels of 3d metals on a site (19 in Si or Ge), this method was 0.23 eV off on average, or 19% of the gap (89% at worst), where guessing mid-gap is 24% off. Any that it didn't find in the gap (7) count as at its edge. That missed our pass mark, since it often mistook the change from one guest to another. It gave no value for 3 more. As it's run here, 27 levels of 3d metals were 0.44 eV from measured ones on average, or 51% of their mean depth. We count that as a miss. Any that it didn't find in the gap (7) count as at its edge. It gave no value for 3 more, which may be the harder ones. For impurities of all sorts it missed our pass mark in Ge, since it lacked over a fifth of the levels and it often mistook the change from one guest to another: 30 levels were 23% of the gap off on average, and mostly too high. The tests of the method as it's run here weren't blind: the calculation, and our rules for which values count, were refined after results on those cases had been seen, though nothing was fitted to them."}, "values": {"host_band_gap_eV": 0.86, "stable_charges": [0, -1], "transition_levels": [{"charges": "0/-1"}], "capture_of_a_carrier": {"check_of_the_relaxation_energy": {"method": "r²SCAN in VASP, on its own structures, corrected for each cell's size", "in_the_first_supercell_at_one_k_point_eV": 0.16, "note": "If the defect's level is nearly degenerate, those four can hide a real Jahn–Teller distortion, and that cell's value may itself be too low."}, "doubt": "In r²SCAN a larger supercell with four k-points makes the relaxation energy 38% lower. If the defect's level is nearly degenerate, those four can hide a real Jahn–Teller distortion, and that cell's value may itself be too low. Neither cell's value is known to be right. This capture's own is the first cell's, so it and the distance, Huang–Rhys factor, barrier and emission that go with it can't be trusted. The zero-phonon line doesn't depend on it.", "charge_before": 0, "captures": "electron", "relaxation_energy_eV": 0.12, "mean_phonon_energy_meV": 31, "huang_rhys_factor": null, "classical_barrier_to_nonradiative_capture_eV": null, "emission_peak_if_radiative_eV": null, "emission_width_at_300_K_eV": null}}}}, "formation_energy_from_the_elements_in_mid_gap": {"about": "The guest comes from its element at 0 K, and any atom that it replaces returns to its own, so no compound limits their chemical potentials. The Fermi level is in the middle of HSE06's gap, and each method has its own lowest charge there. The elements have r²SCAN's structures and magnetic orders in each method, but for weak moments and moves worth under 0.05 eV, and any change that r²SCAN found in a larger supercell is added in each. Unless it's noted otherwise, the r²SCAN and rev-vdW-DF2 values are VASP's, shifted by our DFT code's difference from it on single points in r²SCAN. The HSE06 value comes from the same code and supercells as its levels, with no dispersion forces. The rev-vdW-DF2 value comes from single points in VASP on r²SCAN's structures and spins, at each charge within 0.5 eV of the lowest in r²SCAN. HSE06's and rev-vdW-DF2's formation energies haven't been checked against measurements. HSE06's value rests on elemental Co, and a hybrid is poorly suited to a magnetic metal.", "r²SCAN": {"program": "VASP, shifted towards our DFT code", "charge": 0, "energy_eV": 1.83}, "HSE06": {"program": "our DFT code", "charge": 0, "energy_eV": 1.94, "by_charge_with_fermi_level_at_valence_band_top_eV": {"0": 1.94, "−1": 2.42}}, "rev-vdW-DF2": {"program": "VASP, shifted towards our DFT code", "charge": 0, "energy_eV": 1.39}, "agreement": {"on_the_sign": "they agree", "spread_as_percent_of_the_mean_size": 32}}, "explaining_quantities": {"about": "These are for the first supercell, and the charges that came out stable, except those whose energy is only an estimate. Each functional relaxes from the last one's structure, and stops once it's predicted to gain under 8 meV more (16 in r²SCAN, after its first step), so distances may be a few hundredths of an Å off its own minimum, or still the last one's. One k-point can split bonds that should be equal, by as much as 6% for a soft centre in a narrow gap, and so a splitting of that size doesn't show a real distortion. A guest's move off its site may be false too. Orbitals are Kohn–Sham ones at the supercell's one k-point, which misses the band edges, and count from that functional's own valence-band top with no correction for the cell's charge, so they aren't transition levels. The nearest atoms needn't all be bonded.", "host_band_edges_on_r²SCAN's_structure_with_the_mean_potentials_aligned": {"r²SCAN": {"valence_band_top_eV": 0.0, "conduction_band_bottom_eV": 0.57}, "HSE06": {"valence_band_top_eV": -0.23, "conduction_band_bottom_eV": 0.69}}, "host_static_permittivity_in_r²SCAN_principal_values": [12.4, 12.4, 12.4], "r²SCAN": {"moments_and_shares": "within VASP's atomic spheres", "nearest_atoms_of_the_replaced_atom_Å": {"Si": [2.39, 2.39, 2.4, 2.4]}, "by_charge": {"+1": {"nearest_atoms_Å": {"Si": [2.23, 2.23, 2.25, 2.26]}, "guest_off_its_site_Å": 0.08, "largest_move_of_a_host_atom_Å": 0.23, "the_cell's_moment_μB": 0, "highest_filled_orbital": {"eV": -0.48, "percent_on_the_guest": 12}, "lowest_empty_orbital": {"eV": 0.28, "percent_on_the_guest": 46}}, "0": {"nearest_atoms_Å": {"Si": [2.23, 2.23, 2.25, 2.25]}, "guest_off_its_site_Å": 0.05, "largest_move_of_a_host_atom_Å": 0.25, "the_cell's_moment_μB": 1, "moment_on_the_guest_μB": 0.78, "highest_filled_orbital": {"eV": -0.08, "percent_on_the_guest": 32}, "lowest_empty_orbital": {"eV": 0.47, "percent_on_the_guest": 41}}, "-1": {"is_settled": false, "nearest_atoms_Å": {"Si": [2.23, 2.23, 2.24, 2.24]}, "guest_off_its_site_Å": 0.02, "largest_move_of_a_host_atom_Å": 0.21, "the_cell's_moment_μB": 2, "moment_on_the_guest_μB": 1.21, "highest_filled_orbital": {"eV": 0.17, "percent_on_the_guest": 36}, "lowest_empty_orbital": {"eV": 0.8, "percent_on_the_guest": 34}}}}, "HSE06": {"moments_and_shares": "Hirshfeld's and Voronoi's, in our DFT code", "nearest_atoms_of_the_replaced_atom_Å": {"Si": [2.39, 2.39, 2.4, 2.4]}, "by_charge": {"0": {"nearest_atoms_Å": {"Si": [2.31, 2.31, 2.33, 2.33]}, "guest_off_its_site_Å": 0.04, "largest_move_of_a_host_atom_Å": 0.19, "the_cell's_moment_μB": 1, "moment_on_the_guest_μB": 1.65, "highest_filled_orbital": {"eV": -0.25, "percent_on_the_guest": 11}, "lowest_empty_orbital": {"eV": 0.71, "percent_on_the_guest": 17}}, "-1": {"nearest_atoms_Å": {"Si": [2.31, 2.31, 2.32, 2.32]}, "guest_off_its_site_Å": 0.02, "largest_move_of_a_host_atom_Å": 0.15, "the_cell's_moment_μB": 2, "moment_on_the_guest_μB": 1.97, "highest_filled_orbital": {"eV": 0.07, "percent_on_the_guest": 16}, "lowest_empty_orbital": {"eV": 1.0, "percent_on_the_guest": 16}}}}, "DD-RSH-CAM": {"moments_and_shares": "Hirshfeld's and Voronoi's, in our DFT code", "nearest_atoms_of_the_replaced_atom_Å": {"Si": [2.39, 2.39, 2.4, 2.4]}, "by_charge": {"0": {"nearest_atoms_Å": {"Si": [2.44, 2.44, 2.44, 2.45]}, "guest_off_its_site_Å": 0.02, "largest_move_of_a_host_atom_Å": 0.12, "the_cell's_moment_μB": 1, "moment_on_the_guest_μB": 2.44, "highest_filled_orbital": {"eV": -0.2, "percent_on_the_guest": 7}, "lowest_empty_orbital": {"eV": 0.5, "percent_on_the_guest": 13}}, "-1": {"nearest_atoms_Å": {"Si": [2.4, 2.4, 2.43, 2.43]}, "guest_off_its_site_Å": 0.01, "largest_move_of_a_host_atom_Å": 0.1, "the_cell's_moment_μB": 2, "moment_on_the_guest_μB": 2.6, "highest_filled_orbital": {"eV": -0.02, "percent_on_the_guest": 13}, "lowest_empty_orbital": {"eV": 0.85, "percent_on_the_guest": 11}}}}}, "structure": {"host": {"relaxed_in": "r²SCAN", "relaxed_by": "our DFT code", "cell": {"a": 3.886, "c": 5.493}, "sites": [["Ge", "1a", 0, 0, 0], ["Si", "1c", 0.5, 0.5, 0.5], ["Si", "2g", 0, 0.5, 0.2549]], "starting_structure": "an ordered model of a disordered alloy, made by putting other elements into a structure from the Materials Project or the Crystallography Open Database and relaxing it with the learned potential PET-OMat"}, "defect_in_r²SCAN": {"supercell_vectors_Å": [[-3.886, -7.771, -5.493], [3.886, -7.771, 5.493], [-7.771, 3.886, 5.493]], "the_16_nearest_atoms_from_the_guest_by_charge_Å": {"+1": [["Si", -1.76, 0.01, -1.36], ["Si", 1.75, 0.01, -1.39], ["Si", -0.03, 1.88, 1.24], ["Si", -0.02, -1.89, 1.24], ["Si", 1.91, 1.92, 2.62], ["Si", 1.92, -1.93, 2.63], ["Si", -1.95, -1.93, 2.64], ["Si", -1.96, 1.93, 2.64], ["Ge", 3.81, -0.01, -0.08], ["Ge", -3.84, 0.02, -0.06], ["Si", 1.89, -1.93, -2.8], ["Ge", -0.02, -3.89, -0.12], ["Ge", 0.01, 3.9, -0.11], ["Si", -1.91, -1.93, -2.8], ["Si", 1.9, 1.94, -2.81], ["Si", -1.91, 1.95, -2.81]], "0": [["Si", -1.73, -0.01, -1.4], ["Si", 1.69, 0.0, -1.45], ["Si", -0.05, 1.8, 1.35], ["Si", -0.05, -1.8, 1.35], ["Ge", 3.73, 0.0, -0.06], ["Ge", -3.8, 0.0, -0.05], ["Ge", -0.01, 3.81, -0.05], ["Ge", -0.05, -3.82, -0.04], ["Si", 1.9, 1.93, 2.7], ["Si", 1.9, -1.94, 2.71], ["Si", -1.98, 1.93, 2.71], ["Si", -1.98, -1.94, 2.72], ["Si", -1.94, 1.94, -2.79], ["Si", 1.9, 1.94, -2.82], ["Si", 1.89, -1.95, -2.82], ["Si", -1.94, -1.95, -2.79]], "-1, not settled": [["Si", -0.01, 1.73, 1.4], ["Si", 0.0, -1.74, 1.39], ["Si", -1.82, 0.0, -1.3], ["Si", 1.82, -0.01, -1.3], ["Ge", -0.01, 3.78, 0.03], ["Ge", 0.0, -3.8, 0.02], ["Si", 1.94, 1.91, -2.71], ["Ge", -3.85, 0.0, 0.0], ["Si", -1.94, -1.93, -2.72], ["Si", -1.95, 1.92, -2.72], ["Ge", 3.85, -0.01, -0.01], ["Si", 1.95, -1.92, -2.72], ["Si", 1.93, 1.93, 2.76], ["Si", -1.93, -1.93, 2.76], ["Si", 1.93, -1.94, 2.76], ["Si", -1.93, 1.93, 2.77]]}}}, "notes": {"on all the methods": ["Charges from +1 to −3 were calculated, in a supercell of 48 atoms whose images lie 10.3 Å apart. There, at one mean-value k-point, away from Γ, VASP relaxed 49 defect structures with PBEsol, and then, with r²SCAN, the best at each charge that the defect held. A relaxation stops, often at its first step in the second functional, once it is predicted to gain under 4 meV more in the first or 8 meV in the second (16 after its first step), and that gain is counted. One that runs out of steps may have up to 50 meV left. The size correction (after Kumagai and Oba) uses a static permittivity of 12.4. Of the structures in PBEsol, 24 began from random distortions, at charges of +1, 0, −1 and −2. Where PBEsol left other forms near the best there, the lowest few were relaxed in r²SCAN too. That stage found no clearly lower state that is counted.", "Only the nearest neighbours are listed, so longer bonds may be left out.", "Every value leaves out spin–orbit coupling, which in r²SCAN narrows the host's gap by 0.04 eV (7%).", "The host was relaxed with its symmetry kept. On a coarser k-mesh that both codes took, VASP's gap with the supercell's PAW files differs from our DFT code's in HSE06 by +0.010 eV (+1.1%), and in DD-RSH-CAM by +0.031 eV (+3.5%).", "DD-RSH-CAM's share of exact exchange comes from the electronic permittivity in r²SCAN, and wasn't made self-consistent. Fitted to the screening in the random-phase approximation on r²SCAN's bands, its inverse range is 1.23 Å⁻¹.", "The search can still miss a lower structure. In 91 settled defects of a random sample, twelve further random starting structures at each charge that they held lowered the least energy at some Fermi level by over 0.1 eV in 11, in r²SCAN's first supercell. The median of those falls was 0.4 eV (17% of the gap), and the largest 1.9 eV. Counting unstable charges too, 27 of 424 states fell by over 0.1 eV. This record's values include no such further random structures.", "To scale any error here, 0.1 eV is 11% of this crystal's gap in HSE06. The tests and other runs of ours that the methods' notes cite mostly used earlier builds of the programs."], "on r²SCAN": ["Aligned by the mean electrostatic potential, HSE06's valence-band top lies 0.23 eV below r²SCAN's, and its conduction-band bottom 0.12 eV above r²SCAN's, whose gap is 0.57 eV with the supercell's settings. Unless it is said below, a deep level stays put while those edges move, so its depth changes by that edge's shift.", "With r²SCAN, VASP also relaxed the states that are stable or nearly so in a larger supercell, of 96 atoms whose images lie 13.5 Å apart, and corrected them likewise. That changed their energies by +0.19 eV at +1, +0.23 eV at 0 and +0.24 eV at −1. In that cell they and the perfect crystal were last relaxed with four k-points in place of one, which by itself changed their energies by up to 0.16 eV. The results include those changes, while the structures and the relaxation that follows a capture are the first cell's. Any other charge takes the change of the nearest one that was repeated. Counting from the valence-band top, the first cell alone gave (+1/0) at 0.18 eV; (0/−1) at 0.65 eV. A still larger cell might move the formation energy by up to as much again, either way.", "At a charge of −1, with two unpaired electrons and 79% of the atoms' spin on one Co, it has 4 Si at 2.23 Å, where Ge had 4 Si at 2.39 Å. At a charge of 0, with one unpaired electron and 84% of the atoms' spin on one Co, it has 4 Si at 2.23 to 2.25 Å, where Ge had 4 Si at 2.39 Å. At a charge of +1, it has 4 Si at 2.23 to 2.26 Å, where Ge had 4 Si at 2.39 Å.", "These energies put the crystal 8 meV per atom above its competing phases of other formulas, which is within the functional's error, so it is taken as level with them, which narrows the chemical potentials' range or fixes them.", "At a charge of −1 the defect can capture a hole from the valence-band top, which frees 0.66 eV. The atoms then move, by 2.0 amu^½ Å in mass-weighted distance, and give 0.13 eV to phonons, so the emission peaks at 0.53 eV. By the forces that set off that motion, the phonons' mean energy is 30 meV, and so the Huang–Rhys factor is 4.4. That makes the band 0.15 eV wide at half its height in the cold, and 0.20 eV at 300 K. The two states' parabolas cross 0.55 eV up, which is the classical barrier to capture without light. Any error in HSE06's gap passes into these energies. Stiff modes rule the phonons' mean energy, so the Huang–Rhys factor is a lower bound. This isn't the light of a transition within Co's own d or f shells, which wasn't calculated. In our tests of an earlier version of this method in GaN, emission peaks were 0.15 to 0.9 eV too low, or 4 to 26% of its gap.", "Where Co has a partly filled d or f shell, its levels are less sure, since r²SCAN misplaces such a shell. The spin isn't settled, since in the first supercell, with no unpaired electrons the charge of −1 lies only about 0.12 eV higher than with two.", "With the Fermi level at the valence-band top, the formation energy is 6.79 eV at a charge of −3. By these runs that charge is never stable, and in a larger cell the defect may not keep it.", "The level (+1/0) lies inside r²SCAN's own valence band, and would leave the gap if it moved with that edge to HSE06's.", "The chemical potentials rest on energies at 0 K in r²SCAN, by our DFT code, of the elements, the host and any competing phases, each relaxed within its symmetry and searched for lower magnetic states in small cells. Those phases were picked from lists of known and predicted crystals by earlier calculations and learned potentials' estimates, so one may have been missed. Unmeasured cells that seem to be only the host with a little of the guest weren't counted."], "on HSE06": ["Our DFT code then relaxed the perfect cell and nine of the defect's structures in HSE06, on the same lattice. The perfect cell's atoms hardly moved. The valence-band top and the gap of 0.91 eV are HSE06's by our DFT code for the crystal's own cell, whose atoms were relaxed likewise, but on a k-mesh and with its symmetry kept. That narrowed the gap by 0.01 eV.", "At each structure's end our DFT code searched for a lower electronic state, with the net spin free. The atoms were held in that search, so it can miss a state that is lower only once they have moved. At a charge of +1 the state that counts is that search's, with opposed moments and no net spin, and lies 0.21 eV below the state with no net spin from which the search began, which is part of its gain on relaxing.", "At a charge of +1 the defect was also relaxed from the structure and spin that it has in DD-RSH-CAM, which gave no clearly lower state that it holds tightly. At a charge of 0 the defect was also relaxed from the structure and spin that it has in DD-RSH-CAM, which gave no clearly lower state that it holds tightly.", "With r²SCAN, VASP also relaxed the states that are stable or nearly so in a larger supercell, of 96 atoms whose images lie 13.5 Å apart, and corrected them likewise. That changed their energies by +0.19 eV at +1, +0.23 eV at 0 and +0.24 eV at −1. In that cell they and the perfect crystal were last relaxed with four k-points in place of one, which by itself changed their energies by up to 0.16 eV. HSE06 wasn't run in that cell, and its energies at those charges are given the same changes. Any other charge takes the change of the nearest one that was repeated.", "As the Fermi level rises through the gap, the defect's charge goes from 0 to −1. (0/−1) lies 0.49 eV above the valence-band top and 0.43 eV below the conduction-band bottom. No positive state was found to be stable in the gap (though the crossing (+1/0) lies only 0.05 eV inside the valence band).", "Counting from the valence-band top, the study from r²SCAN's energies, in HSE06's gap of 0.92 eV on r²SCAN's structure, has (+1/0) at 0.22 eV; (0/−1) at 0.66 eV.", "At a charge of −1, with two unpaired electrons and 81% of the atoms' spin on one Co, it has 4 Si at 2.32 Å, where Ge had 4 Si at 2.39 Å. At a charge of 0, with one unpaired electron and 72% of the atoms' spin on one Co, it has 4 Si at 2.32 Å, where Ge had 4 Si at 2.39 Å.", "The defect's own relaxation in HSE06 gained 0.22 eV at +1, 0.13 eV at 0, 0.13 eV at −1, 0.14 eV at −2 and 0.10 eV at −3.", "At a charge of −1 the defect can capture a hole from the valence-band top, which frees 0.49 eV. The atoms then move, by 2.1 amu^½ Å in mass-weighted distance, and give 0.11 eV to phonons, so the emission peaks at 0.38 eV. By the forces that set off that motion, the phonons' mean energy is 29 meV, and so the Huang–Rhys factor is 3.7. That makes the band 0.13 eV wide at half its height in the cold, and 0.19 eV at 300 K. The two states' parabolas cross 0.32 eV up, which is the classical barrier to capture without light. Any error in HSE06's gap passes into these energies. Stiff modes rule the phonons' mean energy, so the Huang–Rhys factor is a lower bound. This isn't the light of a transition within Co's own d or f shells, which wasn't calculated. This hybrid's light, as it's calculated here, wasn't checked against measurement.", "Where Co has a partly filled d or f shell, its levels are less sure, since its starting structures and spins come from semilocal functionals, and a hybrid too can misplace such a shell."], "on DD-RSH-CAM": ["Our DFT code then relaxed the perfect cell and nine of the defect's structures in DD-RSH-CAM, on the same lattice. The perfect cell's atoms hardly moved. The valence-band top and the gap of 0.86 eV are DD-RSH-CAM's by our DFT code for the crystal's own cell, whose atoms were relaxed likewise, but on a k-mesh and with its symmetry kept. That narrowed the gap by 0.03 eV. DD-RSH-CAM's share of exact exchange falls from 100% at short range to 8% at long range, which is the inverse of the crystal's electronic permittivity, and is half way between at 0.4 Å.", "At each structure's end our DFT code searched for a lower electronic state, with the net spin free. The atoms were held in that search, so it can miss a state that is lower only once they have moved. At a charge of +1 the state that counts is that search's, with opposed moments and no net spin, and lies 2.35 eV below the state with no net spin from which the search began, which is part of its gain on relaxing. At a charge of −3 it found a state 0.45 eV lower, with a net moment of 2.0 μB, which isn't counted, since a carrier is in a band or a wide orbital there, which gains too much by exchange with itself in so small a cell.", "At a charge of +1 the defect was also relaxed from the structure and spin that it has in HSE06, which gave no clearly lower state that it holds tightly. At a charge of 0 the defect was also relaxed from the structure and spin that it has in HSE06, which gave no clearly lower state that it holds tightly.", "With r²SCAN, VASP also relaxed the states that are stable or nearly so in a larger supercell, of 96 atoms whose images lie 13.5 Å apart, and corrected them likewise. That changed their energies by +0.19 eV at +1, +0.23 eV at 0 and +0.24 eV at −1. In that cell they and the perfect crystal were last relaxed with four k-points in place of one, which by itself changed their energies by up to 0.16 eV. DD-RSH-CAM wasn't run in that cell, and its energies at those charges are given the same changes. Any other charge takes the change of the nearest one that was repeated.", "As the Fermi level rises through the gap, the defect's charge goes from 0 to −1. (0/−1) lies 0.37 eV above the valence-band top and 0.49 eV below the conduction-band bottom. No positive state was found to be stable in the gap (though the crossing (+1/0) lies only 0.06 eV inside the valence band).", "Counting from the valence-band top, the study from r²SCAN's energies, in HSE06's gap of 0.9 eV, has (+1/0) at 0.22 eV; (0/−1) at 0.66 eV. That puts (+1/0) 0.71 eV and (0/−1) 0.26 eV below HSE06's conduction-band bottom.", "At a charge of −1, with two unpaired electrons and 81% of the atoms' spin on one Co, it has 4 Si at 2.40 to 2.43 Å, where Ge had 4 Si at 2.39 Å. At a charge of 0, with one unpaired electron and 63% of the atoms' spin on one Co, it has 4 Si at 2.44 Å, where Ge had 4 Si at 2.39 Å.", "The defect's own relaxation in DD-RSH-CAM gained 2.47 eV at +1, 0.74 eV at 0, 0.66 eV at −1, 0.62 eV at −2 and 0.36 eV at −3.", "At a charge of 0 the defect can capture an electron from the conduction-band bottom, which frees 0.49 eV. The atoms then move, by 1.7 amu^½ Å in mass-weighted distance, and give 0.12 eV to phonons. By the forces that set off that motion, the phonons' mean energy is 31 meV. Any error in DD-RSH-CAM's gap passes into these energies. This isn't the light of a transition within Co's own d or f shells, which wasn't calculated. This hybrid's light, as it's calculated here, wasn't checked against measurement. In r²SCAN a larger supercell with four k-points makes the relaxation energy 38% lower. If the defect's level is nearly degenerate, those four can hide a real Jahn–Teller distortion, and that cell's value may itself be too low. Neither cell's value is known to be right. This capture's own is the first cell's, so it and the distance, Huang–Rhys factor, barrier and emission that go with it can't be trusted. The zero-phonon line doesn't depend on it.", "Where Co has a partly filled d or f shell, its levels are less sure, since its starting structures and spins come from semilocal functionals, and a hybrid too can misplace such a shell."]}, "run_times": ["HSE06 single point, with a search for lower states, in our DFT code, 2 runs (48 atoms): 99 to 201 s each on 8 vCPUs (AMD EPYC).", "HSE06 relaxation, with a search for lower states, in our DFT code, 10 runs (48 atoms): 67 to 3,700 s each on 8 vCPUs (AMD EPYC, Intel Xeon).", "HSE06 band edges of the host in our DFT code, 2 runs (4 atoms): 6 s each on 16 vCPUs (AMD EPYC).", "HSE06 relaxation of the host's own cell in our DFT code (4 atoms): 11 s on 8 vCPUs (Intel Xeon).", "DD-RSH-CAM single point, with a search for lower states, in our DFT code, 2 runs (48 atoms): 122 to 687 s each on 8 vCPUs (AMD EPYC, Intel Xeon).", "DD-RSH-CAM relaxation, with a search for lower states, in our DFT code, 10 runs (48 atoms): 116 to 4,398 s each on 8 vCPUs (AMD EPYC, Intel Xeon).", "DD-RSH-CAM band edges of the host in our DFT code, 2 runs (4 atoms): 6 to 7 s each on 16 vCPUs (AMD EPYC).", "DD-RSH-CAM relaxation of the host's own cell in our DFT code (4 atoms): 11 s on 8 vCPUs (AMD EPYC).", "HSE06 single point of a reference in our DFT code, 2 runs (2 atoms): 22 to 239 s each on 8 vCPUs (AMD EPYC).", "r²SCAN single point, with a search for lower states, in our DFT code, 4 runs (48 atoms): 46 to 135 s each on 8 vCPUs (AMD EPYC, Intel Xeon).", "r²SCAN single point of a reference in our DFT code, 2 runs (2 atoms): 3 to 28 s each on 8 vCPUs (AMD EPYC).", "G₀W₀ of the host in our DFT code (4 atoms): 12 s on 16 vCPUs (Intel Xeon).", "G₀W₀ of a doped supercell in our DFT code (48 atoms): 89 s on 16 vCPUs (Intel Xeon)."]}